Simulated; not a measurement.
{"formula": "Sn4Bi2Sb", "space_group": "R-3m", "property": "relaxed structure and formation energy", "method": {"name": "r²SCAN+rVV10", "program": "dft"}, "notes": ["A learned potential took the relaxation's first steps, and DFT finished it. No distortion of lower symmetry was looked for, except any that an order of spins or orbitals brings, so the crystal may be unstable against one.", "The hull is built from a list of measured and predicted phases of these elements, in the same method. Most of those were relaxed by a learned potential and then loosely by DFT, which in a few left the potential's cell as it was.", "Without spin–orbit coupling, which lowers free atoms of Tl, Pb, Bi and Po, the cohesive energy is too high.", "The states at the Fermi level are averaged over about 0.1 eV.", "A label such as Sn1 counts that element's sites, in the structure's order.", "Our list of phases has no other structure of this formula, so none was compared."], "values": {"formation_energy_eV_per_atom": 0.049, "energy_above_hull_meV_per_atom": null, "cohesive_energy_eV_per_atom": 3.06, "band_gap_eV": 0.0, "states_at_fermi_level_per_eV_per_atom": 0.37, "unenhanced_sommerfeld_coefficient_mJ_per_K2_per_mol_of_atoms": 0.88, "density_g_per_cm3": 7.97, "volume_Å3_per_atom": 30.2, "magnetic_order": "none", "formation_energy_with_spin_orbit_eV_per_atom": 0.056, "band_gap_with_spin_orbit_eV": 0.0, "states_at_fermi_level_with_spin_orbit_per_eV_per_atom": 0.4, "dimensions_of_bonding": 3, "is_polar": false, "nearest_neighbours_Å": {"Sn–Bi": 3.05, "Sn–Sb": 3.05}, "neighbours": {"Sn1": "3 Bi at 3.05 Å and 3 Sn at 3.15 Å", "Sn2": "3 Sb at 3.05 Å and 3 Bi at 3.23 Å", "Bi": "6 Sn (3 at 3.05 and 3 at 3.23 Å) [octahedron, angles 86 to 92°]", "Sb": "6 Sn at 3.05 Å [octahedron]"}, "lowest_mixture_of_other_formulas": null, "energy_above_that_mixture_meV_per_atom": null}, "structure": {"cell": {"a": 4.39, "c": 37.988}, "sites": [["Sn", "6c", 0, 0, 0.142], ["Sn", "6c", 0, 0, 0.2888], ["Bi", "6c", 0, 0, 0.4307], ["Sb", "3a", 0, 0, 0]], "relaxed_in": "r²SCAN+rVV10", "before_relaxation": {"source": "a calculated one from the Open Quantum Materials Database", "space_group": "R-3m", "cell": {"a": 4.445, "c": 37.9}, "sites": [["Sn", "6c", 0, 0, 0.141], ["Sn", "6c", 0, 0, 0.2892], ["Bi", "6c", 0, 0, 0.43], ["Sb", "3a", 0, 0, 0]]}}, "notes_on_the_results": {"notes": ["The values with spin–orbit coupling rest on a further run, with no atom moved. All the others leave it out. The coupling's change in the states at the Fermi level is only rough, above all near a band's edge, since its tetrahedra aren't corrected for the bands' curvature.", "The formation energy is relative to grey Sn, rhombohedral Bi and rhombohedral Sb.", "No moments survive from a start with parallel spins."], "on_the_method": {"known_error": "On compounds with a large volume per atom in our tests, it missed measured formation enthalpies by 0.06 eV per atom and volumes by 1.7% on average. Its competing phases and elements may have used any of our builds. Put on one zero, their energies agreed within 0.13 meV per atom in nine of ten, but about one magnetic run in fifty ended in another state."}}, "run_times": {"relaxation_and_ground_state": ["The learned potential PET-MAD, first guess at the structure, which DFT may not use (7 atoms): 9 s on 4 vCPUs (AMD EPYC).", "r²SCAN+rVV10 single point, 4 runs (7 atoms): from 7 s (50 k-points, spin-polarised) to 14 s (432 k-points) on 4 vCPUs (AMD EPYC), summing to 40 s.", "r²SCAN+rVV10 relaxation (7 atoms, 196 k-points, 5 steps): 10 s on 16 vCPUs (AMD EPYC).", "r²SCAN+rVV10 single point with band energies (7 atoms, 338 k-points, bands at 111 k-points): 10 s on 16 vCPUs (AMD EPYC).", "r²SCAN+rVV10 single point with density of states (7 atoms, 100 k-points, 800-point k-mesh for the density of states): 8 s on 16 vCPUs (AMD EPYC).", "r²SCAN+rVV10+SOC single point with density of states (7 atoms, 100 k-points, 800-point k-mesh for the density of states): 19 s on 16 vCPUs (AMD EPYC).", "Together these used 16 vCPU-minutes."]}}